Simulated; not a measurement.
{"material": "GdB₆ on AlGaN₂(0001)", "family": "contacts to nitride semiconductors", "design": {"semiconductor": "AlGaN2", "face": "(0001)", "contact": "GdB6"}, "name": "GdB₆ on AlGaN₂(0001)", "semiconductor": "AlGaN2", "semiconductor_face": "(0001)", "contact": "GdB6", "contact_structure": "relaxed from COD 1009053", "contact_space_group": "Pm-3m", "spin": "none, so any magnetic order is left out", "terminating_element": null, "segregated_element": null, "method": "Periodic cells of alternating semiconductor and contact, each with two interfaces and its own orientation of the contact, which takes the strain. The learned potential PET-MAD chose each cell's endings and arrangement. Our DFT code then relaxed all but the semiconductor's middle in r²SCAN (PAW, 480 eV). A barrier joins r²SCAN's Fermi level to the bulk's HSE06 band edges through the electrostatic potential in that middle, with spin–orbit coupling in the valence edge. It is the named face's, and the interface energy is the mean of that face's and the opposite one's. The interface energy is against the bulk semiconductor and the strained contact, whose strain energy is the learned potential's, at the chemical potentials given, which are in the middle of any range that is left free, and against the pure element for any added atoms. That with no reservoir has each cell at the potentials that favour it least, of those that the two crystals allow with the difference between the two mixed elements held as given. A relaxation has settled once its forces are under 0.12 eV/Å and the next step promises under 0.03 eV, or once they are under 0.35 eV/Å and two steps have gained under 0.03 eV.", "check_against_measurements": {"summary": "This method failed its comparison with measurements on such contacts. Against published electron barriers of 13 contacts on GaN and AlN, it was 1.16 eV off (root mean square), though studies of n-type and p-type layers differ by more than that among themselves. Within one study, the difference between two contacts was 1.00 eV off, which is worse than the 0.42 eV of predicting none. AlGaN₂, BN, most compounds and interface energies are unchecked. That comparison came before the search was made to favour stoichiometric faces, and a rerun of most of its cases was still worse than predicting none. The calculated gaps of GaN and AlN are 3.15 and 5.61 eV, against a measured 3.43 (Liu et al., MRS Proceedings) and 6.02 (Physical Review B 82, 075208, 2010). So these values are this method's, and aren't known to be a real contact's.", "properties": {}}, "known_limit": "Where our DFT code holds a lanthanide's 4f shell in the core, it uses pslibrary's PAW files with an added f projector. That projector was set by agreement with VASP, so a repeat in VASP isn't wholly independent.", "notes": ["with one cell, the barrier is that of the arrangement found, and another search could give a different one", "across this face the ordered alloy is a stack of pure planes, and each face is tried with only three of its four endings, so which parent compound's layer the contact meets, and a surplus of up to a plane, needn't be a preference", "on this polar face the barrier is rough, as the potential's slope in the semiconductor's middle is followed in a straight line to the face", "the 4f electrons of Gd are held in the core, as for a trivalent atom", "every interface is clean and at 0 K; the search lets the outer 3 to 4 Å of each crystal mix, which for a reactive metal can take up most or all of the contact, as that may be only 11 Å thick", "the search is short and can miss the lowest arrangement, and the barriers have no image lowering or band bending", "the k-mesh is shifted to leave out the zone's centre, so states at a band's very edge aren't sampled; a negative barrier means that the Fermi level lies in the band, and its size is rough", "VASP supplied the band edges' small steps from the k-mesh to the true extrema, and the spin–orbit shift", "the learned potential was given Y in place of Gd", "the two mixed elements' chemical potentials differ as the energies of formation of AlN and GaN do, or as nearly as the contact allows", "in choosing the cells, any more or less N than a stoichiometric face has was priced at whichever end of the semiconductor's range of chemical potentials favours it least", "AlGaN₂ is an ordered crystal, which stands for the alloy with equal parts", "the search could add or remove outer atoms, so the element that meets the contact needn't be the one that usually ends this face"], "caution": "Some of these results are doubtful; see the notes after them.", "electron_barrier_eV": 0.38, "hole_barrier_eV": 3.81, "hse06_band_gap_eV": 4.18, "interface_energy_J_per_m2": 1.26, "interface_energy_with_no_reservoir_J_per_m2": 1.85, "values_are": "means over the cells", "cells_without_a_result": 0, "barrier_standard_error_eV": 0.27, "barrier_standard_error_is": "from the 0.27 eV by which such a contact's cells usually scatter", "chemical_potentials_against_the_elements_eV": {"Al": -2.6, "Ga": -0.65, "N": -0.65, "Gd": -1.75, "B": -0.29}, "cells": [{"contact_face": "(110)", "contact_strains_percent": [2.4, -5.9], "area_angstrom2": 68.5, "formula": "Al32B68Ga32Gd12N70", "electron_barrier_eV": 0.38, "hole_barrier_eV": 3.81, "interface_energy_J_per_m2": 1.26, "rough_electron_barrier_at_the_opposite_face_eV": 1.87, "k_mesh": [6, 2, 1], "largest_force_eV_per_angstrom": 0.311, "relaxation_settled": false, "thickest_mixed_layer_angstrom": 1.1, "contact_atoms": 80, "contact_atoms_over_3.6_angstrom_from_the_semiconductors": 37, "structure_from_the_learned_potential": {"lattice_angstrom": [[0.0, 5.448, 0.0], [-12.582, 0.0, 0.0], [4.761, 1.24, 33.18]], "species": ["Gd", "Gd", "Gd", "B", "B", "B", "B", "B", "B", "B", "B", "B", "B", "B", "B", "B", "B", "B", "B", "N", "B", "B", "B", "Gd", "Gd", "Gd", "B", "B", "B", "B", "N", "N", "N", "N", "N", "N", "N", "N", "Ga", "Ga", "Ga", "Ga", "Ga", "Ga", "Ga", "Ga", "N", "N", "N", "N", "N", "N", "N", "N", "Al", "Al", "Al", "Al", "Al", "Al", "Al", "Al", "N", "N", "N", "N", "N", "N", "N", "N", "Ga", "Ga", "Ga", "Ga", "Ga", "Ga", "Ga", "Ga", "N", "N", "N", "N", "N", "N", "N", "N", "Al", "Al", "Al", "Al", "Al", "Al", "Al", "Al", "N", "N", "N", "N", "N", "N", "N", "N", "Ga", "Ga", "Ga", "Ga", "Ga", "Ga", "Ga", "Ga", "N", "N", "N", "N", "N", "N", "N", "N", "Al", "Al", "Al", "Al", "Al", "Al", "Al", "Al", "N", "N", "N", "N", "N", "N", "N", "N", "Ga", "Ga", "Ga", "Ga", "Ga", "Ga", "Ga", "Ga", "Al", "Al", "N", "Al", "N", "N", "N", "N", "N", "Al", "N", "N", "Al", "Al", "Al", "Al", "B", "B", "N", "N", "N", "N", "N", "B", "B", "B", "B", "B", "B", "B", "B", "B", "Gd", "B", "B", "B", "B", "Gd", "Gd", "B", "B", "B", "B", "B", "B", "B", "B", "B", "B", "B", "B", "Gd", "Gd", "Gd", "B", "B", "B", "B", "B", "B", "B", "B", "B", "B", "B", "B", "B", "B", "B", "B", "B", "B"], "cartesian_positions_angstrom": [[-11.438, 0.245, -15.578], [-7.496, 0.15, -15.572], [-2.935, 0.249, -15.198], [-8.282, 2.897, -15.43], [-6.61, 2.866, -15.374], [-10.784, 2.977, -15.451], [0.118, 3.037, -15.338], [-4.103, 2.965, -15.191], [-2.39, 2.9, -15.19], [-9.542, 2.056, -14.532], [-9.53, 3.812, -14.542], [-5.401, 2.031, -14.407], [-1.164, 3.772, -14.257], [-5.55, 3.814, -14.337], [-0.954, 1.983, -14.439], [-5.082, 0.77, -13.338], [-6.049, 4.866, -13.173], [-9.74, 1.032, -13.237], [-9.757, 4.828, -13.268], [-3.659, 0.648, -13.024], [-1.337, 4.783, -12.876], [-0.377, 0.701, -13.487], [-11.308, 0.287, -13.031], [-7.694, 2.88, -12.711], [-11.598, 2.957, -12.703], [-3.214, 2.865, -12.471], [-2.788, -0.023, -12.093], [-0.004, -0.03, -11.954], [-8.755, 0.097, -11.981], [-6.967, 5.363, -11.912], [-3.091, 5.384, -10.641], [-4.676, 2.69, -10.62], [-0.01, 0.003, -10.475], [-1.646, 2.658, -10.609], [-6.375, 5.463, -10.512], [-11.052, 2.766, -10.501], [-9.351, 0.058, -10.524], [-7.855, 2.78, -10.467], [-4.769, 4.513, -9.963], [-10.942, 4.58, -9.878], [-1.555, 4.442, -9.862], [-6.278, 1.853, -9.878], [-9.453, 1.871, -9.884], [-0.045, 1.852, -9.852], [-3.16, 1.774, -9.787], [-7.894, 4.536, -9.71], [-4.716, 4.54, -7.977], [-1.577, 4.52, -7.915], [-10.995, 4.565, -7.916], [-6.28, 1.818, -7.914], [-0.014, 1.817, -7.905], [-9.44, 1.824, -7.904], [-3.15, 1.786, -7.882], [-7.862, 4.548, -7.808], [-11.008, 2.736, -7.338], [-4.726, 2.728, -7.328], [0.001, 5.448, -7.329], [-1.572, 2.712, -7.301], [-6.273, 0.01, -7.312], [-7.866, 2.712, -7.306], [-3.15, 5.419, -7.317], [-9.444, 0.024, -7.285], [-9.443, 0.007, -5.409], [-11.015, 2.729, -5.443], [-6.278, 5.45, -5.429], [-7.861, 2.719, -5.421], [-3.148, 5.44, -5.437], [-4.718, 2.73, -5.443], [-0.005, -0.001, -5.441], [-1.578, 2.722, -5.425], [-11.014, 4.54, -4.759], [-12.58, 1.815, -4.763], [-7.861, 4.542, -4.763], [-9.442, 1.825, -4.756], [-4.717, 4.538, -4.751], [-6.288, 1.818, -4.756], [-1.572, 4.539, -4.758], [-3.151, 1.812, -4.761], [-11.009, 4.54, -2.798], [-12.582, 1.816, -2.798], [-7.864, 4.54, -2.798], [-9.436, 1.816, -2.798], [-4.718, 4.54, -2.798], [-6.291, 1.816, -2.798], [-1.573, 4.54, -2.798], [-3.145, 1.816, -2.798], [-9.436, 0.0, -2.226], [-11.009, 2.724, -2.226], [-6.291, 5.448, -2.226], [-7.864, 2.724, -2.226], [-3.145, 5.448, -2.226], [-4.718, 2.724, -2.226], [0.0, 0.0, -2.226], [-1.573, 2.724, -2.226], [-9.436, 0.0, -0.334], [-11.009, 2.724, -0.334], [-6.291, 5.448, -0.334], [-7.864, 2.724, -0.334], [-3.145, 5.448, -0.334], [-4.718, 2.724, -0.334], [0.0, 0.0, -0.334], [-1.573, 2.724, -0.334], [-11.009, 4.54, 0.334], [-12.582, 1.816, 0.334], [-7.864, 4.54, 0.334], [-9.436, 1.816, 0.334], [-4.718, 4.54, 0.334], [-6.291, 1.816, 0.334], [-1.573, 4.54, 0.334], [-3.145, 1.816, 0.334], [-11.009, 4.54, 2.3], [-12.582, 1.816, 2.3], [-7.864, 4.54, 2.3], [-9.436, 1.816, 2.3], [-4.718, 4.54, 2.3], [-6.291, 1.816, 2.3], [-1.573, 4.54, 2.3], [-3.145, 1.816, 2.3], [-9.436, 0.0, 2.872], [-11.009, 2.724, 2.872], [-6.291, 5.448, 2.872], [-7.864, 2.724, 2.872], [-3.145, 5.448, 2.872], [-4.718, 2.724, 2.872], [0.0, 0.0, 2.872], [-1.573, 2.724, 2.872], [-9.415, -0.023, 4.807], [-11.011, 2.683, 5.041], [-6.289, 5.461, 4.765], [-7.856, 2.757, 4.799], [-3.152, 5.461, 4.764], [-4.721, 2.734, 4.747], [-0.025, -0.023, 4.807], [-1.585, 2.755, 4.798], [-11.01, 4.596, 5.397], [-12.686, 1.776, 5.33], [-7.794, 4.562, 5.477], [-9.337, 1.776, 5.327], [-4.72, 4.536, 5.412], [-6.26, 1.822, 5.4], [-1.646, 4.561, 5.473], [-3.182, 1.822, 5.401], [-6.096, 0.145, 8.071], [-3.343, 0.144, 8.077], [-11.008, 4.485, 7.381], [-11.01, 2.667, 7.423], [-6.293, 1.885, 7.332], [-3.147, 1.884, 7.332], [-4.719, 4.507, 7.343], [-7.79, 4.628, 7.462], [-1.647, 4.626, 7.459], [-4.72, 2.734, 7.957], [-9.404, 1.794, 7.681], [-0.034, 1.792, 7.676], [-12.575, 5.296, 7.983], [-9.445, 5.298, 7.99], [-7.704, 2.863, 7.97], [-1.737, 2.864, 7.968], [-9.061, 1.589, 9.265], [-0.376, 1.586, 9.258], [-12.552, 0.364, 9.753], [-9.466, 0.367, 9.762], [-4.72, 2.414, 9.815], [-8.143, 2.556, 9.757], [-1.29, 2.556, 9.752], [-4.722, 0.846, 9.705], [-4.722, 3.427, 10.854], [-0.365, 5.021, 10.938], [-9.072, 5.022, 10.949], [-0.741, 3.355, 10.897], [-8.694, 3.358, 10.901], [-4.722, 5.158, 10.933], [-11.866, 3.93, 11.765], [-10.157, 3.927, 11.765], [-11.012, 1.227, 12.232], [-3.459, 4.294, 11.784], [-5.982, 4.297, 11.792], [-7.652, 4.348, 11.823], [-1.792, 4.346, 11.805], [-6.589, 1.606, 11.396], [-2.854, 1.608, 11.385], [-4.72, 3.327, 12.615], [-0.433, 4.963, 12.717], [-9.025, 4.945, 12.737], [-4.714, 5.044, 12.679], [-8.806, 3.234, 12.631], [-0.636, 3.247, 12.635], [-4.716, 0.591, 13.926], [-9.025, 0.513, 14.054], [-0.448, 0.528, 14.031], [-4.726, 2.291, 13.876], [-8.874, 2.247, 13.942], [-0.582, 2.263, 13.95], [-6.769, 4.148, 14.463], [-11.051, 4.226, 15.301], [-2.642, 4.164, 14.439], [-5.994, 1.422, 14.76], [-10.19, 1.518, 14.897], [-1.787, 1.41, 14.832], [-3.463, 1.446, 14.78], [-7.681, 1.386, 14.839], [-11.862, 1.503, 14.903], [-4.747, 2.318, 15.616], [-8.888, 2.369, 15.694], [-0.556, 2.343, 15.704], [-4.719, 0.6, 15.64], [-8.967, 0.646, 15.808], [-0.543, 0.618, 15.781], [-4.785, 3.332, 16.879], [-8.924, 3.391, 16.987], [-0.54, 3.345, 17.004], [-4.742, 5.026, 16.892], [-9.007, 5.094, 17.112], [-0.553, 5.065, 17.079]]}, "structure_relaxed_in_r2scan": {"lattice_angstrom": [[0.0, 5.448, 0.0], [-12.582, 0.0, 0.0], [4.701, 1.285, 33.205]], "species": ["Gd", "Gd", "Gd", "B", "B", "B", "B", "B", "B", "B", "B", "B", "B", "B", "B", "B", "B", "B", "B", "N", "B", "B", "B", "Gd", "Gd", "Gd", "B", "B", "B", "B", "N", "N", "N", "N", "N", "N", "N", "N", "Ga", "Ga", "Ga", "Ga", "Ga", "Ga", "Ga", "Ga", "N", "N", "N", "N", "N", "N", "N", "N", "Al", "Al", "Al", "Al", "Al", "Al", "Al", "Al", "N", "N", "N", "N", "N", "N", "N", "N", "Ga", "Ga", "Ga", "Ga", "Ga", "Ga", "Ga", "Ga", "N", "N", "N", "N", "N", "N", "N", "N", "Al", "Al", "Al", "Al", "Al", "Al", "Al", "Al", "N", "N", "N", "N", "N", "N", "N", "N", "Ga", "Ga", "Ga", "Ga", "Ga", "Ga", "Ga", "Ga", "N", "N", "N", "N", "N", "N", "N", "N", "Al", "Al", "Al", "Al", "Al", "Al", "Al", "Al", "N", "N", "N", "N", "N", "N", "N", "N", "Ga", "Ga", "Ga", "Ga", "Ga", "Ga", "Ga", "Ga", "Al", "Al", "N", "Al", "N", "N", "N", "N", "N", "Al", "N", "N", "Al", "Al", "Al", "Al", "B", "B", "N", "N", "N", "N", "N", "B", "B", "B", "B", "B", "B", "B", "B", "B", "Gd", "B", "B", "B", "B", "Gd", "Gd", "B", "B", "B", "B", "B", "B", "B", "B", "B", "B", "B", "B", "Gd", "Gd", "Gd", "B", "B", "B", "B", "B", "B", "B", "B", "B", "B", "B", "B", "B", "B", "B", "B", "B", "B"], "cartesian_positions_angstrom": [[-11.422, 0.237, -15.601], [-7.392, 0.151, -15.632], [-2.969, 0.219, -15.317], [-8.228, 2.892, -15.452], [-6.542, 2.878, -15.408], [-10.718, 2.956, -15.472], [0.175, 3.017, -15.355], [-4.036, 2.953, -15.234], [-2.32, 2.887, -15.233], [-9.501, 2.029, -14.563], [-9.47, 3.812, -14.574], [-5.337, 2.034, -14.427], [-1.116, 3.793, -14.305], [-5.49, 3.813, -14.346], [-0.913, 1.968, -14.442], [-5.067, 0.75, -13.392], [-6.043, 4.836, -13.191], [-9.71, 1.043, -13.21], [-9.686, 4.829, -13.284], [-3.697, 0.569, -13.002], [-1.32, 4.762, -12.888], [-0.324, 0.684, -13.485], [-11.292, 0.26, -13.02], [-7.656, 2.854, -12.754], [-11.517, 2.938, -12.786], [-3.24, 2.878, -12.53], [-2.79, -0.04, -12.1], [0.014, -0.123, -11.953], [-8.744, 0.128, -11.979], [-6.95, 5.359, -11.908], [-3.076, 5.387, -10.623], [-4.675, 2.688, -10.577], [-0.015, 0.001, -10.468], [-1.654, 2.66, -10.549], [-6.352, 5.46, -10.517], [-11.047, 2.76, -10.48], [-9.347, 0.057, -10.512], [-7.851, 2.777, -10.424], [-4.748, 4.509, -9.966], [-10.943, 4.577, -9.899], [-1.552, 4.442, -9.855], [-6.281, 1.853, -9.87], [-9.451, 1.871, -9.885], [-0.043, 1.852, -9.866], [-3.157, 1.764, -9.787], [-7.888, 4.538, -9.719], [-4.713, 4.542, -7.957], [-1.576, 4.525, -7.889], [-10.996, 4.567, -7.906], [-6.279, 1.815, -7.889], [-0.012, 1.817, -7.887], [-9.439, 1.827, -7.875], [-3.153, 1.784, -7.859], [-7.858, 4.553, -7.798], [-11.009, 2.738, -7.346], [-4.723, 2.728, -7.332], [0.005, 5.451, -7.33], [-1.57, 2.711, -7.31], [-6.27, 0.009, -7.309], [-7.866, 2.714, -7.312], [-3.148, 5.42, -7.311], [-9.444, 0.026, -7.293], [-9.439, 0.005, -5.4], [-11.013, 2.731, -5.43], [-6.276, 5.45, -5.413], [-7.86, 2.72, -5.41], [-3.147, 5.44, -5.417], [-4.716, 2.73, -5.429], [-0.002, -0.001, -5.426], [-1.576, 2.72, -5.414], [-11.012, 4.54, -4.766], [-12.578, 1.816, -4.771], [-7.86, 4.542, -4.77], [-9.441, 1.824, -4.766], [-4.716, 4.537, -4.756], [-6.287, 1.819, -4.765], [-1.569, 4.538, -4.766], [-3.148, 1.813, -4.769], [-11.009, 4.54, -2.798], [-12.582, 1.816, -2.798], [-7.864, 4.54, -2.798], [-9.436, 1.816, -2.798], [-4.718, 4.54, -2.798], [-6.291, 1.816, -2.798], [-1.573, 4.54, -2.798], [-3.145, 1.816, -2.798], [-9.436, 0.0, -2.226], [-11.009, 2.724, -2.226], [-6.291, 5.448, -2.226], [-7.864, 2.724, -2.226], [-3.145, 5.448, -2.226], [-4.718, 2.724, -2.226], [0.0, 0.0, -2.226], [-1.573, 2.724, -2.226], [-9.436, 0.0, -0.334], [-11.009, 2.724, -0.334], [-6.291, 5.448, -0.334], [-7.864, 2.724, -0.334], [-3.145, 5.448, -0.334], [-4.718, 2.724, -0.334], [0.0, 0.0, -0.334], [-1.573, 2.724, -0.334], [-11.009, 4.54, 0.334], [-12.582, 1.816, 0.334], [-7.864, 4.54, 0.334], [-9.436, 1.816, 0.334], [-4.718, 4.54, 0.334], [-6.291, 1.816, 0.334], [-1.573, 4.54, 0.334], [-3.145, 1.816, 0.334], [-11.009, 4.54, 2.3], [-12.582, 1.816, 2.3], [-7.864, 4.54, 2.3], [-9.436, 1.816, 2.3], [-4.718, 4.54, 2.3], [-6.291, 1.816, 2.3], [-1.573, 4.54, 2.3], [-3.145, 1.816, 2.3], [-9.436, 0.0, 2.872], [-11.009, 2.724, 2.872], [-6.291, 5.448, 2.872], [-7.864, 2.724, 2.872], [-3.145, 5.448, 2.872], [-4.718, 2.724, 2.872], [0.0, 0.0, 2.872], [-1.573, 2.724, 2.872], [-9.434, -0.015, 4.797], [-11.009, 2.692, 4.794], [-6.291, 5.449, 4.761], [-7.886, 2.738, 4.782], [-3.143, 5.45, 4.762], [-4.717, 2.71, 4.739], [-0.006, -0.018, 4.79], [-1.554, 2.74, 4.777], [-11.013, 4.511, 5.423], [-12.594, 1.799, 5.422], [-7.83, 4.554, 5.464], [-9.43, 1.802, 5.426], [-4.716, 4.518, 5.403], [-6.291, 1.822, 5.397], [-1.605, 4.552, 5.47], [-3.142, 1.822, 5.401], [-6.111, 0.102, 8.037], [-3.319, 0.098, 8.039], [-11.016, 4.475, 7.396], [-11.026, 2.695, 8.034], [-6.302, 1.855, 7.324], [-3.133, 1.853, 7.33], [-4.718, 4.472, 7.317], [-7.797, 4.596, 7.469], [-1.639, 4.587, 7.477], [-4.717, 2.697, 7.95], [-9.409, 1.804, 7.459], [-0.038, 1.798, 7.421], [-12.582, 5.386, 7.956], [-9.445, 5.37, 7.943], [-7.78, 2.786, 7.939], [-1.643, 2.772, 7.947], [-9.34, 1.712, 9.418], [-0.008, 1.762, 9.459], [-12.474, 0.395, 9.762], [-9.522, 0.378, 9.75], [-4.724, 2.418, 9.818], [-8.24, 2.562, 9.759], [-1.178, 2.558, 9.767], [-4.726, 0.859, 9.679], [-4.726, 3.455, 10.839], [-0.359, 5.062, 10.89], [-9.079, 5.049, 10.891], [-0.736, 3.422, 10.878], [-8.701, 3.412, 10.878], [-4.724, 5.181, 10.911], [-11.868, 4.005, 11.773], [-10.156, 4.001, 11.769], [-11.01, 1.338, 12.017], [-3.464, 4.3, 11.789], [-5.978, 4.306, 11.798], [-7.646, 4.353, 11.824], [-1.796, 4.351, 11.822], [-6.586, 1.613, 11.511], [-2.863, 1.603, 11.473], [-4.72, 3.376, 12.604], [-0.448, 5.075, 12.649], [-8.999, 5.062, 12.652], [-4.716, 5.09, 12.641], [-8.828, 3.327, 12.636], [-0.61, 3.338, 12.648], [-4.709, 0.641, 13.89], [-8.998, 0.614, 13.973], [-0.455, 0.622, 13.976], [-4.725, 2.342, 13.858], [-8.886, 2.341, 13.949], [-0.556, 2.356, 13.967], [-6.756, 4.185, 14.617], [-11.033, 4.236, 15.168], [-2.657, 4.223, 14.58], [-5.986, 1.473, 14.732], [-10.176, 1.537, 14.862], [-1.773, 1.472, 14.818], [-3.458, 1.495, 14.753], [-7.679, 1.439, 14.81], [-11.852, 1.524, 14.871], [-4.741, 2.353, 15.602], [-8.886, 2.391, 15.696], [-0.53, 2.368, 15.721], [-4.717, 0.637, 15.615], [-8.956, 0.654, 15.752], [-0.532, 0.636, 15.744], [-4.768, 3.354, 16.877], [-8.916, 3.401, 17.002], [-0.525, 3.365, 17.023], [-4.746, 5.064, 16.876], [-9.001, 5.116, 17.07], [-0.557, 5.102, 17.062]]}}], "notes_on_the_results": {"notes": ["in cell 1 the two interfaces together hold much more N than the semiconductor's formula gives, as the search could add and remove atoms; a real contact with less N to draw on could have another barrier", "the relaxation of cell 1 stopped before it had settled, so those values aren't a fully relaxed interface's", "the search could add or remove atoms at the chemical potentials given, as if from a reservoir, and the interface energy includes what that gained; had the two crystals been their only source, with pure elements left over or the alloy's proportions shifted, the same cells would give 1.85 J/m², or less if those elements reacted in turn"]}, "run_times": ["structure search with the learned potential PET-MAD, 2 runs (84 to 214 atoms): 342 to 1,118 s each on 16 vCPUs (AMD EPYC, Intel Xeon).", "r²SCAN relaxation in our DFT code (214 atoms): 4,616 s on 16 vCPUs (Intel Xeon).", "r²SCAN single point in our DFT code (214 atoms): 953 s on 16 vCPUs (Intel Xeon)."]}